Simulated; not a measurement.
{"formula": "C10H10N2NiS8", "space_group": "P2_1/c", "property": "spin–orbit splittings at the band edges", "method": {"name": "r²SCAN with spin–orbit coupling", "program": "dft", "known_error": "In our tests on 11 semiconductors with no atom heavier than tellurium, r²SCAN's split-off energies were typically 5% under the measured ones (in Carrier and Wei, arXiv:cond-mat/0403409), while its gaps are usually too narrow, and its spin splittings have had only one test against measurement (Sakano et al., arXiv:1205.3005)."}, "notes": ["The bands, and so the gap, were made self-consistent with spin–orbit coupling, with no atom moved.", "The crystal has an inversion, which with time reversal keeps every level twofold, so no band's spins are split.", "Coordinates of k are in the reciprocal axes of the conventional cell."], "caution": "The crystal's structure or ground state is in some doubt; see the notes after the results.", "structure": {"cell": {"a": 7.271, "b": 21.245, "c": 5.621, "beta": 110.44}, "sites": [["N", "4e", 0.0618, 0.1268, 0.4237], ["H", "4e", 0.2572, 0.1529, 0.2518], ["H", "4e", 0.2647, 0.2359, 0.5728], ["H", "4e", 0.346, 0.0966, 0.4987], ["H", "4e", 0.3544, 0.1802, 0.8203], ["H", "4e", 0.5022, 0.2023, 0.6428], ["Ni", "2a", 0, 0, 0], ["C", "4e", 0.0185, 0.088, 0.5921], ["C", "4e", 0.0974, 0.654, 0.2564], ["C", "4e", 0.1819, 0.5832, 0.9519], ["C", "4e", 0.2639, 0.1405, 0.4428], ["C", "4e", 0.3516, 0.1931, 0.631], ["S", "4e", 0.0971, 0.7019, 0.486], ["S", "4e", 0.1846, 0.0482, 0.8343], ["S", "4e", 0.2654, 0.5376, 0.7656], ["S", "4e", 0.3121, 0.6291, 0.2091]], "relaxed_in": "r²SCAN+rVV10", "starting_structure": "a measured one from the Crystallography Open Database"}, "values": {"r²SCAN_gap_without_the_coupling_eV": 0.18, "r²SCAN_gap_with_the_coupling_eV": 0.18, "valence_top_at": "Γ", "conduction_bottom_at": "near k = (0.49, 0, −0.47)", "valence_spin_splitting_meV": 0, "valence_spin_splitting_coefficient_α_eV_Å": 0, "conduction_spin_splitting_meV": 0, "conduction_spin_splitting_coefficient_α_eV_Å": 0}, "ground_state": {"method": "r²SCAN+rVV10", "program": "dft", "energy_above_hull_meV_per_atom": 190, "magnetic_order": "none"}, "notes_on_the_results": {"notes": ["Without the coupling, neither edge is a threefold level that lies clear of the other bands, so no split-off energy is given.", "The remaining notes are on the crystal's structure and ground state.", "In r²SCAN+rVV10, a gap as narrow as this crystal's is often half the real one, or less."]}, "run_times": {"this_property": ["r²SCAN single point, 2 runs (62 atoms): 10 s (12 k-points) and 38 s (60 k-points) on 16 vCPUs.", "r²SCAN single point with band energies, 3 runs (62 atoms, 30 k-points): from 18 s (bands at 10 k-points) to 40 s (bands at 79 k-points) on 16 vCPUs (AMD EPYC), summing to 80 s.", "r²SCAN+SOC single point with band energies (62 atoms, 20 k-points, with a search for the band edges over many further k-points): 36 s on 16 vCPUs (AMD EPYC).", "Together these used 44 vCPU-minutes."]}}